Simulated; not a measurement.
{"formula": "LiRaYS3", "space_group": "Cmcm", "property": "spin–orbit splittings at the band edges", "method": {"name": "r²SCAN with spin–orbit coupling", "program": "dft", "known_error": "In our tests on 11 semiconductors with no atom heavier than tellurium, r²SCAN's split-off energies were typically 5% under the measured ones (in Carrier and Wei, arXiv:cond-mat/0403409), while its gaps are usually too narrow, and its spin splittings have had only one test against measurement (Sakano et al., arXiv:1205.3005)."}, "notes": ["The bands, and so the gap, were made self-consistent with spin–orbit coupling, with no atom moved.", "The crystal has an inversion, which with time reversal keeps every level twofold, so no band's spins are split.", "Coordinates of k are in the reciprocal axes of the conventional cell.", "The remaining notes are on the crystal's structure and ground state.", "Nearly all the compounds of Ra from which the hull is built are copies of like elements' compounds, so a missing competing phase is likelier than usual.", "The gap in r²SCAN is typically 20 to 30% too narrow, by our tests."], "caution": "Some of these results are doubtful; see the notes after them.", "structure": {"cell": {"a": 4.132, "b": 13.813, "c": 10.338}, "sites": [["Li", "4c", 0, 0.4688, 0.25], ["Ra", "4c", 0, 0.7431, 0.25], ["Y", "4a", 0, 0, 0], ["S", "4c", 0, 0.0608, 0.25], ["S", "8f", 0, 0.3724, 0.0583]], "relaxed_in": "r²SCAN", "starting_structure": "a guess, made by putting other elements into another crystal's structure, with its cell estimated from like compounds, by learned potentials and a fit to DFT's volumes"}, "values": {"r²SCAN_gap_without_the_coupling_eV": 2.35, "r²SCAN_gap_with_the_coupling_eV": 2.31, "valence_top_at": "Γ", "conduction_bottom_at": "zone-boundary point k = (0, 1, 0)", "valence_spin_splitting_meV": 0, "valence_spin_splitting_coefficient_α_eV_Å": 0, "conduction_spin_splitting_meV": 0, "conduction_spin_splitting_coefficient_α_eV_Å": 0}, "ground_state": {"method": "r²SCAN", "program": "dft", "energy_above_hull_meV_per_atom": 0, "magnetic_order": "none"}, "notes_on_the_results": {"notes": ["Without the coupling, the valence edge at Γ has three levels within 131 meV. With it, the second pair of levels there lies 71 meV lower than the first, and the third 233 meV lower. The closest fit to one threefold level has a split-off energy of 167 meV. That doesn't count as a value, since without the coupling another level lies only 89 meV beyond them, and may be among those pairs.", "Without the coupling, the conduction edge isn't a threefold level that lies clear of the other bands, so it gets no split-off energy."]}, "run_times": {"this_property": ["r²SCAN+SOC single point with band energies (12 atoms, 48 k-points, with a search for the band edges over many further k-points): 3.2 min on 16 vCPUs (Intel Xeon)."]}}